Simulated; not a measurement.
{"material": "PtGa₂ on AlSb(001)", "family": "semiconductors under one contact", "design": {"semiconductor": "AlSb", "face": "(001)", "contact": "PtGa2"}, "name": "PtGa₂ on AlSb(001)", "semiconductor": "AlSb", "semiconductor_face": "(001)", "contact": "PtGa2", "contact_structure": "fluorite type", "contact_space_group": "Fm-3m", "spin": "none, so any magnetic order is left out", "terminating_element": null, "segregated_element": null, "method": "Periodic cells of alternating semiconductor and contact, each with two interfaces and its own orientation of the contact, which takes the strain. The learned potential PET-MAD chose each cell's endings and arrangement. Our DFT code then relaxed all but the semiconductor's middle in r²SCAN (PAW, 480 eV). A barrier joins r²SCAN's Fermi level to the bulk's HSE06 band edges through the electrostatic potential in that middle, with spin–orbit coupling in the valence edge. It and the interface energy are means of the cell's two interfaces. The interface energy is against the bulk semiconductor and the strained contact, whose strain energy is the learned potential's, at the chemical potentials given, which are in the middle of any range that is left free, and against the pure element for any added atoms. That with no reservoir has each cell at the potentials that favour it least, of those that the two crystals allow. A relaxation has settled once its forces are under 0.12 eV/Å and the next step promises under 0.03 eV, or once they are under 0.35 eV/Å and two steps have gained under 0.03 eV.", "check_against_measurements": {"summary": "The calculated electron barriers were compared with 84 published values, for cleanly laid metals and a few silicides on 16 semiconductors, and their difference between two semiconductors under one contact was 0.42 eV off (root mean square), or 0.38 eV without two partly finished cases. Diamond, SiC, GaN and ZnO were then set aside, as their barriers had been 0.6 to 1.2 eV off in separate checks of changing the contact, and on the other eleven it was 0.30 eV off, against 0.58 eV for predicting none, with barriers that were 0.16 eV too low on average, and nearly 0.4 eV on ZnS, ZnTe and CdTe. The difference between two contacts on one III–V crystal was worse than predicting none, and so was that between two nitrides or other such compounds on Si or Ge. On Ge, counting a later comparison, six of the seven contacts that were calculated under 0.35 eV measure 0.49 to 0.60. The ordered alloys, InAs, GaSb, AlSb, AlP, BP, BAs, BeTe, CdSe, the polar faces of CdS, compound contacts on any of these but Si and Ge, hole barriers, interface energies and the effect of changing the face are unchecked.", "properties": {"electron barrier": {"bar": "missed, with an error in a change of 0.42 eV, against a bar of 0.40 and 1.50 for predicting no change, once two partly finished cases are counted", "least_change_taken_as_resolved": "0.45 eV"}}, "failed": {"a barrier's change between two contacts on one III–V crystal": "an error in a change of 0.22 eV, against a bar of 0.40 and 0.17 for predicting no change", "a barrier's change between two nitrides or other such compounds on Si or Ge": "an error in a change of 0.36 eV, against a bar of 0.40 and 0.26 for predicting no change"}}, "notes": ["with one cell, the barrier is that of the arrangement found, and another search could give a different one", "every interface is clean and at 0 K; the search lets the outer 3 to 4 Å of each crystal mix, which for a reactive metal can take up most or all of the contact, as that may be only 11 Å thick", "the search is short and can miss the lowest arrangement, and the barriers have no image lowering or band bending", "the k-mesh is shifted to leave out the zone's centre, so states at a band's very edge aren't sampled; a negative barrier means that the Fermi level lies in the band, and its size is rough", "VASP supplied the band edges' small steps from the k-mesh to the true extrema, and the spin–orbit shift"], "electron_barrier_eV": 0.57, "hole_barrier_eV": 1.01, "hse06_band_gap_eV": 1.57, "interface_energy_J_per_m2": 0.42, "interface_energy_with_no_reservoir_J_per_m2": 0.84, "values_are": "means over the cells", "cells_without_a_result": 0, "barrier_standard_error_eV": 0.14, "barrier_standard_error_is": "from the 0.14 eV by which such a contact's cells usually scatter", "chemical_potentials_against_the_elements_eV": {"Al": -0.27, "Sb": -0.27, "Pt": -0.95, "Ga": -0.47}, "cells": [{"contact_face": "(100)", "contact_strains_percent": [4.1, 4.1], "area_angstrom2": 38.2, "formula": "Al20Ga18Pt10Sb16", "electron_barrier_eV": 0.57, "hole_barrier_eV": 1.01, "interface_energy_J_per_m2": 0.42, "rough_electron_barriers_at_the_semiconductors_upper_and_lower_faces_from_the_field_in_its_middle_eV": [0.46, 0.67], "k_mesh": [4, 4, 1], "largest_force_eV_per_angstrom": 0.046, "relaxation_settled": true, "thickest_mixed_layer_angstrom": 0.0, "contact_atoms": 28, "contact_atoms_over_3.6_angstrom_from_the_semiconductors": 16, "structure_from_the_learned_potential": {"lattice_angstrom": [[4.37, 4.37, 0.0], [-4.37, 4.37, 0.0], [-2.191, -2.159, 39.388]], "species": ["Ga", "Ga", "Ga", "Ga", "Pt", "Pt", "Ga", "Ga", "Al", "Al", "Sb", "Sb", "Al", "Al", "Sb", "Sb", "Al", "Al", "Sb", "Sb", "Al", "Al", "Sb", "Sb", "Al", "Al", "Sb", "Sb", "Al", "Al", "Sb", "Sb", "Al", "Al", "Sb", "Sb", "Al", "Al", "Sb", "Sb", "Al", "Al", "Al", "Al", "Pt", "Pt", "Ga", "Ga", "Ga", "Ga", "Pt", "Pt", "Ga", "Ga", "Ga", "Ga", "Pt", "Pt", "Ga", "Ga", "Ga", "Ga", "Pt", "Pt"], "cartesian_positions_angstrom": [[0.014, 4.372, -14.801], [-4.356, 4.372, -14.801], [2.198, 6.553, -14.713], [-2.172, 6.553, -14.713], [0.01, 2.187, -13.219], [0.01, 6.557, -13.219], [-4.358, 4.373, -12.089], [0.012, 4.373, -12.089], [2.195, 6.557, -11.874], [-2.175, 6.557, -11.873], [-2.182, 4.371, -10.085], [2.188, 4.372, -10.085], [-4.369, 4.372, -8.497], [0.001, 4.372, -8.497], [0.001, 2.187, -6.968], [0.001, 6.557, -6.968], [-2.185, 2.185, -5.408], [2.185, 2.185, -5.408], [-2.185, 4.37, -3.863], [2.185, 4.37, -3.863], [0.0, 0.0, -2.318], [0.0, 4.37, -2.318], [0.0, 2.185, -0.772], [0.0, 6.555, -0.772], [2.185, 6.555, 0.772], [2.185, 2.185, 0.772], [-2.185, 4.37, 2.318], [2.185, 4.37, 2.318], [0.0, 0.0, 3.863], [0.0, 4.37, 3.863], [0.0, 2.185, 5.408], [0.0, 6.555, 5.408], [-2.186, 2.184, 6.929], [2.184, 2.185, 6.929], [-2.181, 4.37, 8.493], [2.189, 4.37, 8.493], [0.003, -0.0, 10.007], [0.003, 4.37, 10.007], [0.001, 2.185, 11.61], [0.001, 6.555, 11.61], [-2.181, 2.182, 13.404], [2.189, 2.182, 13.404], [-4.365, 4.369, 13.565], [0.005, 4.37, 13.565], [-2.18, 4.367, 14.673], [2.19, 4.367, 14.673], [-2.178, 2.184, 16.212], [2.192, 2.184, 16.212], [0.002, 4.378, 16.282], [0.003, 0.008, 16.282], [0.005, 2.192, 17.667], [0.005, 6.562, 17.667], [0.01, 4.378, 19.046], [0.01, 0.007, 19.046], [2.192, 2.204, 19.028], [-2.178, 2.204, 19.028], [2.193, 4.388, 20.439], [-2.178, 4.388, 20.439], [-2.176, 2.204, 21.826], [2.194, 2.204, 21.826], [0.009, 0.024, 21.852], [0.009, 4.394, 21.852], [0.006, 2.208, 23.217], [0.006, 6.579, 23.217]]}, "structure_relaxed_in_r2scan": {"lattice_angstrom": [[4.37, 4.37, 0.0], [-4.37, 4.37, 0.0], [-2.176, -2.138, 39.302]], "species": ["Ga", "Ga", "Ga", "Ga", "Pt", "Pt", "Ga", "Ga", "Al", "Al", "Sb", "Sb", "Al", "Al", "Sb", "Sb", "Al", "Al", "Sb", "Sb", "Al", "Al", "Sb", "Sb", "Al", "Al", "Sb", "Sb", "Al", "Al", "Sb", "Sb", "Al", "Al", "Sb", "Sb", "Al", "Al", "Sb", "Sb", "Al", "Al", "Al", "Al", "Pt", "Pt", "Ga", "Ga", "Ga", "Ga", "Pt", "Pt", "Ga", "Ga", "Ga", "Ga", "Pt", "Pt", "Ga", "Ga", "Ga", "Ga", "Pt", "Pt"], "cartesian_positions_angstrom": [[0.006, 4.373, -14.815], [-4.365, 4.373, -14.815], [2.196, 6.55, -14.71], [-2.174, 6.55, -14.71], [0.011, 2.188, -13.208], [0.011, 6.558, -13.208], [-4.36, 4.372, -12.095], [0.01, 4.372, -12.095], [2.196, 6.557, -11.894], [-2.174, 6.557, -11.894], [-2.179, 4.371, -10.083], [2.192, 4.371, -10.083], [-4.365, 4.373, -8.493], [0.006, 4.373, -8.493], [0.001, 2.187, -6.95], [0.001, 6.558, -6.95], [-2.185, 2.185, -5.408], [2.185, 2.185, -5.408], [-2.185, 4.37, -3.863], [2.185, 4.37, -3.863], [0.0, 0.0, -2.318], [0.0, 4.37, -2.318], [0.0, 2.185, -0.772], [0.0, 6.555, -0.772], [2.185, 6.555, 0.772], [2.185, 2.185, 0.772], [-2.185, 4.37, 2.318], [2.185, 4.37, 2.318], [0.0, 0.0, 3.863], [0.0, 4.37, 3.863], [0.0, 2.185, 5.408], [0.0, 6.555, 5.408], [-2.185, 2.184, 6.945], [2.185, 2.184, 6.945], [-2.184, 4.368, 8.493], [2.186, 4.368, 8.493], [0.001, -0.001, 10.031], [0.001, 4.369, 10.031], [0.0, 2.184, 11.62], [0.0, 6.554, 11.62], [-2.182, 2.182, 13.432], [2.188, 2.182, 13.432], [-4.366, 4.368, 13.595], [0.004, 4.368, 13.595], [-2.181, 4.367, 14.677], [2.19, 4.367, 14.677], [-2.18, 2.182, 16.242], [2.19, 2.182, 16.242], [0.004, 4.368, 16.294], [0.004, -0.002, 16.294], [0.005, 2.182, 17.652], [0.005, 6.552, 17.652], [0.004, 4.368, 19.052], [0.004, -0.002, 19.052], [2.19, 2.199, 19.006], [-2.18, 2.199, 19.006], [2.189, 4.385, 20.418], [-2.181, 4.385, 20.418], [-2.171, 2.201, 21.758], [2.199, 2.201, 21.758], [0.005, 0.04, 21.84], [0.005, 4.41, 21.84], [0.014, 2.227, 23.167], [0.014, 6.597, 23.167]]}}], "notes_on_the_results": {"notes": ["the search could add or remove atoms at the chemical potentials given, as if from a reservoir, and the interface energy includes what that gained; had the two crystals been their only source, with pure elements left over, the same cells would give 0.84 J/m², or less if those elements reacted in turn"]}, "run_times": ["structure search with the learned potential PET-MAD, 3 runs (64 to 136 atoms): 267 to 732 s each on 16 vCPUs (AMD EPYC, Intel Xeon).", "r²SCAN relaxation in our DFT code (64 atoms): 48 s on 16 vCPUs (AMD EPYC).", "r²SCAN single point in our DFT code (64 atoms): 137 s on 16 vCPUs (AMD EPYC)."]}